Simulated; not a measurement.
{"series": "On ScF₃(100) at its fivefold site, HL hands one L to one Sc atom, and leaves with one of the surface's halogen atoms", "what_changes": "the ligand L", "about": "These values are gathered from the members' own records, and the series may have further members that aren't given here. A pair of members is compared in the methods that have both. The methods disagree on it if two put it in opposite orders, each by more than any stated margin, and it's otherwise too close to tell if one is within that margin. Signs are counted likewise. A percentage is null where the mean size is within the margin. Agreement between methods doesn't show that they're right.", "quantities": [{"quantity": "the barrier from the lowest earlier minimum on the surface to the saddle, in eV", "methods_and_checks": ["A model of a step in thermal atomic layer etching. Materials and reagents are varied systematically, so this pair needn't be a known or workable etch. A star marks what is bound to the surface. Each gas is the one written molecule, though some would condense or form dimers, as those of Al and Ga do strongly. Plane-wave PAW DFT on slabs in the DFT code, with no zero-point terms. A learned potential proposed the structures, r²SCAN+rVV10 converged them, and any other method is a single point on those. This sort missed our check against the temperatures at which chlorosilanes begin to exchange Cl for F on fluoride powders, which tests only an order. Over 14 cases, the path's highest point over the free reagent in r²SCAN+rVV10 put 16 of 22 like pairs (73%) in the measured order, where the mark was 75% and chance gives 50%. No other reagent or sort of surface was tested. Si(CH₃)₄, which doesn't react, lay above SiCl₄ on 5 of the 5 fluorides that have both values, where the mark was 5 of 6. No single step's measured barrier was found. RPBE has no dispersion term, so can put a state that dispersion binds, as it does a large adsorbed molecule, far too high. The methods' agreement is therefore also counted without it. A search with twice the effort and another seed led DFT to a highest saddle or a product over 0.1 eV lower in 8 of 28 repeated cases (by up to 1.19 eV), and to another sort of outcome in 3. On bare oxides alone, it found a lower one in 4 of 7. "], "members": [{"member": "Br", "note": "F* + HBr → Br* + HF. H goes to a terminal F that isn't bonded to that Sc atom. The H–F bond is already made at the path's start, and its forming may have a barrier. In r²SCAN+rVV10 this path's own products lie 0.3 eV above the saddle. Its path's highest saddle is another motion's."}, {"member": "Cl", "note": "F* + HCl → Cl* + HF. H goes to a terminal F that isn't bonded to that Sc atom. Another pose relaxed to a reacted state, so there may be an easier way. The H–F bond is already made at the path's start, and its forming may have a barrier. In r²SCAN+rVV10 this path's own products lie 0.3 eV above the saddle. Its path's highest saddle is another motion's."}, {"member": "HCOO", "note": "F* + HCOOH → HCOO* + HF. H goes to a terminal F that isn't bonded to that Sc atom. In r²SCAN+rVV10 this path's own products lie 0.3 eV above the saddle.", "r²SCAN+rVV10": 0.83, "HSE06-D3(BJ)": 0.89, "rev-vdW-DF2": 0.85, "RPBE": 0.95, "ωB97M-V": 0.9}, {"member": "I", "note": "F* + HI → I* + HF. H goes to a terminal F that isn't bonded to that Sc atom. Another pose relaxed to a reacted state, so there may be an easier way. The H–F bond is already made at the path's start, and its forming may have a barrier. In r²SCAN+rVV10 this path's own products lie 0.2 eV above the saddle. Its path's highest saddle is another motion's."}, {"member": "acac", "note": "F* + Hacac → acac* + HF. acac is acetylacetonate. H goes to a terminal F that isn't bonded to that Sc atom. The path starts after a move of one of the surface's F, whose barrier is unknown. In r²SCAN+rVV10 this path's own products lie 0.1 eV above the saddle. Its own record lists a doubt.", "r²SCAN+rVV10": 0.92, "HSE06-D3(BJ)": 1.06, "rev-vdW-DF2": 1.0, "RPBE": 1.4, "ωB97M-V": 1.01}], "agreement": {"margin": 0.03, "all methods but RPBE": {"on_each_member's_sign": {"agree": 2, "disagree": 0}, "on_each_pair's_order": {"agree": 1, "disagree": 0}}, "all methods": {"on_each_member's_sign": {"agree": 2, "disagree": 0}, "on_each_pair's_order": {"agree": 1, "disagree": 0}}, "HSE06-D3(BJ) against r²SCAN+rVV10": {"on_each_member's_sign": {"agree": 2, "disagree": 0}, "on_each_pair's_order": {"agree": 1, "disagree": 0}, "mean_difference": 0.1, "mean_absolute_difference_as_percent_of_the_mean_size": 11.4, "mean_absolute_difference_in_changes_between_members_as_percent_of_their_mean_size": 88.9}, "rev-vdW-DF2 against r²SCAN+rVV10": {"on_each_member's_sign": {"agree": 2, "disagree": 0}, "on_each_pair's_order": {"agree": 1, "disagree": 0}, "mean_difference": 0.05, "mean_absolute_difference_as_percent_of_the_mean_size": 5.7, "mean_absolute_difference_in_changes_between_members_as_percent_of_their_mean_size": 66.7}, "ωB97M-V against r²SCAN+rVV10": {"on_each_member's_sign": {"agree": 2, "disagree": 0}, "on_each_pair's_order": {"agree": 1, "disagree": 0}, "mean_difference": 0.08, "mean_absolute_difference_as_percent_of_the_mean_size": 9.1, "mean_absolute_difference_in_changes_between_members_as_percent_of_their_mean_size": 22.2}, "RPBE against r²SCAN+rVV10": {"on_each_member's_sign": {"agree": 2, "disagree": 0}, "on_each_pair's_order": {"agree": 1, "disagree": 0}, "mean_difference": 0.3, "mean_absolute_difference_as_percent_of_the_mean_size": 34.3, "mean_absolute_difference_in_changes_between_members_as_percent_of_their_mean_size": 400.0}}}, {"quantity": "the largest rise on the whole way from the reactants to the products, any desorption included, in eV", "methods_and_checks": ["A model of a step in thermal atomic layer etching. Materials and reagents are varied systematically, so this pair needn't be a known or workable etch. A star marks what is bound to the surface. Each gas is the one written molecule, though some would condense or form dimers, as those of Al and Ga do strongly. Plane-wave PAW DFT on slabs in the DFT code, with no zero-point terms. A learned potential proposed the structures, r²SCAN+rVV10 converged them, and any other method is a single point on those. This sort missed our check against the temperatures at which chlorosilanes begin to exchange Cl for F on fluoride powders, which tests only an order. Over 14 cases, the path's highest point over the free reagent in r²SCAN+rVV10 put 16 of 22 like pairs (73%) in the measured order, where the mark was 75% and chance gives 50%. No other reagent or sort of surface was tested. Si(CH₃)₄, which doesn't react, lay above SiCl₄ on 5 of the 5 fluorides that have both values, where the mark was 5 of 6. No single step's measured barrier was found. RPBE has no dispersion term, so can put a state that dispersion binds, as it does a large adsorbed molecule, far too high. The methods' agreement is therefore also counted without it. A search with twice the effort and another seed led DFT to a highest saddle or a product over 0.1 eV lower in 8 of 28 repeated cases (by up to 1.19 eV), and to another sort of outcome in 3. On bare oxides alone, it found a lower one in 4 of 7. "], "members": [{"member": "Br", "note": "F* + HBr → Br* + HF. H goes to a terminal F that isn't bonded to that Sc atom. The H–F bond is already made at the path's start, and its forming may have a barrier. In r²SCAN+rVV10 this path's own products lie 0.3 eV above the saddle. Its path's highest saddle is another motion's. In r²SCAN+rVV10 it is the leaving molecule's desorption (with any later settling of the surface), after the exchange, from the most strongly bound state that a separate search found, into which no path was calculated. Along the path alone it's 0.97 eV. Its own record lists a doubt. Its path starts with one bond already parted, for which no saddle was located.", "r²SCAN+rVV10": 1.4, "HSE06-D3(BJ)": 1.25, "rev-vdW-DF2": 1.22, "RPBE": 0.8, "ωB97M-V": 1.34}, {"member": "Cl", "note": "F* + HCl → Cl* + HF. H goes to a terminal F that isn't bonded to that Sc atom. Another pose relaxed to a reacted state, so there may be an easier way. The H–F bond is already made at the path's start, and its forming may have a barrier. In r²SCAN+rVV10 this path's own products lie 0.3 eV above the saddle. Its path's highest saddle is another motion's. In r²SCAN+rVV10 it is the leaving molecule's desorption (with any later settling of the surface), after the exchange, from the most strongly bound state that a separate search found, into which no path was calculated. Along the path alone it's 1.05 eV. Its own record lists a doubt. Its path starts with one bond already parted, for which no saddle was located.", "r²SCAN+rVV10": 1.4, "HSE06-D3(BJ)": 1.25, "rev-vdW-DF2": 1.22, "RPBE": 0.8, "ωB97M-V": 1.34}, {"member": "HCOO", "note": "F* + HCOOH → HCOO* + HF. H goes to a terminal F that isn't bonded to that Sc atom. In r²SCAN+rVV10 this path's own products lie 0.3 eV above the saddle. In r²SCAN+rVV10 it is the leaving molecule's desorption (with any later settling of the surface), after the exchange, from the most strongly bound state that a separate search found, into which no path was calculated. Along the path alone it's 1.09 eV.", "r²SCAN+rVV10": 1.42, "HSE06-D3(BJ)": 1.28, "rev-vdW-DF2": 1.23, "RPBE": 0.95, "ωB97M-V": 1.36}, {"member": "I", "note": "F* + HI → I* + HF. H goes to a terminal F that isn't bonded to that Sc atom. Another pose relaxed to a reacted state, so there may be an easier way. The H–F bond is already made at the path's start, and its forming may have a barrier. In r²SCAN+rVV10 this path's own products lie 0.2 eV above the saddle. Its path's highest saddle is another motion's. In r²SCAN+rVV10 it is the leaving molecule's desorption (with any later settling of the surface), after the exchange, from the most strongly bound state that a separate search found, into which no path was calculated. Along the path alone it's 0.89 eV. Its own record lists a doubt. Its path starts with one bond already parted, for which no saddle was located.", "r²SCAN+rVV10": 1.41, "HSE06-D3(BJ)": 1.27, "rev-vdW-DF2": 1.22, "RPBE": 0.77, "ωB97M-V": 1.35}, {"member": "acac", "note": "F* + Hacac → acac* + HF. acac is acetylacetonate. H goes to a terminal F that isn't bonded to that Sc atom. The path starts after a move of one of the surface's F, whose barrier is unknown. In r²SCAN+rVV10 this path's own products lie 0.1 eV above the saddle. In r²SCAN+rVV10 it is the leaving molecule's desorption (with any later settling of the surface), after the exchange, from the most strongly bound state that a separate search found, into which no path was calculated. Along the path alone it's 1.03 eV. Its own record lists a doubt.", "r²SCAN+rVV10": 1.41, "HSE06-D3(BJ)": 1.26, "rev-vdW-DF2": 1.23, "RPBE": 1.4, "ωB97M-V": 1.35}], "agreement": {"margin": 0.03, "all methods but RPBE": {"on_each_member's_sign": {"agree": 5, "disagree": 0}, "on_each_pair's_order": {"agree": 0, "disagree": 0, "too_close_to_tell": 10}}, "all methods": {"on_each_member's_sign": {"agree": 5, "disagree": 0}, "on_each_pair's_order": {"agree": 0, "disagree": 0, "too_close_to_tell": 10}}, "HSE06-D3(BJ) against r²SCAN+rVV10": {"on_each_member's_sign": {"agree": 5, "disagree": 0}, "on_each_pair's_order": {"agree": 0, "disagree": 0, "too_close_to_tell": 10}, "mean_difference": -0.146, "mean_absolute_difference_as_percent_of_the_mean_size": 10.4, "mean_absolute_difference_in_changes_between_members_as_percent_of_their_mean_size": null}, "rev-vdW-DF2 against r²SCAN+rVV10": {"on_each_member's_sign": {"agree": 5, "disagree": 0}, "on_each_pair's_order": {"agree": 0, "disagree": 0, "too_close_to_tell": 10}, "mean_difference": -0.184, "mean_absolute_difference_as_percent_of_the_mean_size": 13.1, "mean_absolute_difference_in_changes_between_members_as_percent_of_their_mean_size": null}, "ωB97M-V against r²SCAN+rVV10": {"on_each_member's_sign": {"agree": 5, "disagree": 0}, "on_each_pair's_order": {"agree": 0, "disagree": 0, "too_close_to_tell": 10}, "mean_difference": -0.06, "mean_absolute_difference_as_percent_of_the_mean_size": 4.3, "mean_absolute_difference_in_changes_between_members_as_percent_of_their_mean_size": null}, "RPBE against r²SCAN+rVV10": {"on_each_member's_sign": {"agree": 5, "disagree": 0}, "on_each_pair's_order": {"agree": 0, "disagree": 0, "too_close_to_tell": 10}, "mean_difference": -0.464, "mean_absolute_difference_as_percent_of_the_mean_size": 33.0, "mean_absolute_difference_in_changes_between_members_as_percent_of_their_mean_size": null}}}, {"quantity": "the saddle's energy from the gas, in eV", "methods_and_checks": ["A model of a step in thermal atomic layer etching. Materials and reagents are varied systematically, so this pair needn't be a known or workable etch. A star marks what is bound to the surface. Each gas is the one written molecule, though some would condense or form dimers, as those of Al and Ga do strongly. Plane-wave PAW DFT on slabs in the DFT code, with no zero-point terms. A learned potential proposed the structures, r²SCAN+rVV10 converged them, and any other method is a single point on those. This sort missed our check against the temperatures at which chlorosilanes begin to exchange Cl for F on fluoride powders, which tests only an order. Over 14 cases, the path's highest point over the free reagent in r²SCAN+rVV10 put 16 of 22 like pairs (73%) in the measured order, where the mark was 75% and chance gives 50%. No other reagent or sort of surface was tested. Si(CH₃)₄, which doesn't react, lay above SiCl₄ on 5 of the 5 fluorides that have both values, where the mark was 5 of 6. No single step's measured barrier was found. RPBE has no dispersion term, so can put a state that dispersion binds, as it does a large adsorbed molecule, far too high. The methods' agreement is therefore also counted without it. A search with twice the effort and another seed led DFT to a highest saddle or a product over 0.1 eV lower in 8 of 28 repeated cases (by up to 1.19 eV), and to another sort of outcome in 3. On bare oxides alone, it found a lower one in 4 of 7. "], "members": [{"member": "Br", "note": "F* + HBr → Br* + HF. H goes to a terminal F that isn't bonded to that Sc atom. The H–F bond is already made at the path's start, and its forming may have a barrier. In r²SCAN+rVV10 this path's own products lie 0.3 eV above the saddle. Its path's highest saddle is another motion's."}, {"member": "Cl", "note": "F* + HCl → Cl* + HF. H goes to a terminal F that isn't bonded to that Sc atom. Another pose relaxed to a reacted state, so there may be an easier way. The H–F bond is already made at the path's start, and its forming may have a barrier. In r²SCAN+rVV10 this path's own products lie 0.3 eV above the saddle. Its path's highest saddle is another motion's."}, {"member": "HCOO", "note": "F* + HCOOH → HCOO* + HF. H goes to a terminal F that isn't bonded to that Sc atom. In r²SCAN+rVV10 this path's own products lie 0.3 eV above the saddle.", "r²SCAN+rVV10": -1.01, "HSE06-D3(BJ)": -0.87, "rev-vdW-DF2": -0.77, "RPBE": -0.06, "ωB97M-V": -0.94}, {"member": "I", "note": "F* + HI → I* + HF. H goes to a terminal F that isn't bonded to that Sc atom. Another pose relaxed to a reacted state, so there may be an easier way. The H–F bond is already made at the path's start, and its forming may have a barrier. In r²SCAN+rVV10 this path's own products lie 0.2 eV above the saddle. Its path's highest saddle is another motion's."}, {"member": "acac", "note": "F* + Hacac → acac* + HF. acac is acetylacetonate. H goes to a terminal F that isn't bonded to that Sc atom. The path starts after a move of one of the surface's F, whose barrier is unknown. In r²SCAN+rVV10 this path's own products lie 0.1 eV above the saddle. Its own record lists a doubt.", "r²SCAN+rVV10": -0.98, "HSE06-D3(BJ)": -0.75, "rev-vdW-DF2": -0.62, "RPBE": 0.66, "ωB97M-V": -0.93}], "agreement": {"margin": 0.03, "all methods but RPBE": {"on_each_member's_sign": {"agree": 2, "disagree": 0}, "on_each_pair's_order": {"agree": 0, "disagree": 0, "too_close_to_tell": 1}}, "all methods": {"on_each_member's_sign": {"agree": 1, "disagree": 1}, "on_each_pair's_order": {"agree": 0, "disagree": 0, "too_close_to_tell": 1}}, "HSE06-D3(BJ) against r²SCAN+rVV10": {"on_each_member's_sign": {"agree": 2, "disagree": 0}, "on_each_pair's_order": {"agree": 0, "disagree": 0, "too_close_to_tell": 1}, "mean_difference": 0.185, "mean_absolute_difference_as_percent_of_the_mean_size": 18.6, "mean_absolute_difference_in_changes_between_members_as_percent_of_their_mean_size": 300.0}, "rev-vdW-DF2 against r²SCAN+rVV10": {"on_each_member's_sign": {"agree": 2, "disagree": 0}, "on_each_pair's_order": {"agree": 0, "disagree": 0, "too_close_to_tell": 1}, "mean_difference": 0.3, "mean_absolute_difference_as_percent_of_the_mean_size": 30.2, "mean_absolute_difference_in_changes_between_members_as_percent_of_their_mean_size": 400.0}, "ωB97M-V against r²SCAN+rVV10": {"on_each_member's_sign": {"agree": 2, "disagree": 0}, "on_each_pair's_order": {"agree": 0, "disagree": 0, "too_close_to_tell": 1}, "mean_difference": 0.06, "mean_absolute_difference_as_percent_of_the_mean_size": 6.0, "mean_absolute_difference_in_changes_between_members_as_percent_of_their_mean_size": 66.7}, "RPBE against r²SCAN+rVV10": {"on_each_member's_sign": {"agree": 1, "disagree": 1}, "on_each_pair's_order": {"agree": 0, "disagree": 0, "too_close_to_tell": 1}, "mean_difference": 1.29, "mean_absolute_difference_as_percent_of_the_mean_size": 130.2, "mean_absolute_difference_in_changes_between_members_as_percent_of_their_mean_size": 2300.0}}}, {"quantity": "the reaction energy, in eV", "methods_and_checks": ["A model of a step in thermal atomic layer etching. Materials and reagents are varied systematically, so this pair needn't be a known or workable etch. A star marks what is bound to the surface. Each gas is the one written molecule, though some would condense or form dimers, as those of Al and Ga do strongly. Plane-wave PAW DFT on slabs in the DFT code, with no zero-point terms. A learned potential proposed the structures, r²SCAN+rVV10 converged them, and any other method is a single point on those. This sort missed our check against the temperatures at which chlorosilanes begin to exchange Cl for F on fluoride powders, which tests only an order. Over 14 cases, the path's highest point over the free reagent in r²SCAN+rVV10 put 16 of 22 like pairs (73%) in the measured order, where the mark was 75% and chance gives 50%. No other reagent or sort of surface was tested. Si(CH₃)₄, which doesn't react, lay above SiCl₄ on 5 of the 5 fluorides that have both values, where the mark was 5 of 6. No single step's measured barrier was found. RPBE has no dispersion term, so can put a state that dispersion binds, as it does a large adsorbed molecule, far too high. The methods' agreement is therefore also counted without it. A search with twice the effort and another seed led DFT to a highest saddle or a product over 0.1 eV lower in 8 of 28 repeated cases (by up to 1.19 eV), and to another sort of outcome in 3. On bare oxides alone, it found a lower one in 4 of 7. "], "members": [{"member": "Br", "note": "F* + HBr → Br* + HF. Its own record lists a doubt.", "r²SCAN+rVV10": -0.04, "HSE06-D3(BJ)": -0.08, "rev-vdW-DF2": 0.08, "RPBE": 0.28, "ωB97M-V": -0.09}, {"member": "Cl", "note": "F* + HCl → Cl* + HF. Its own record lists a doubt.", "r²SCAN+rVV10": 0.04, "HSE06-D3(BJ)": 0.04, "rev-vdW-DF2": 0.13, "RPBE": 0.32, "ωB97M-V": -0.01}, {"member": "HCOO", "note": "F* + HCOOH → HCOO* + HF.", "r²SCAN+rVV10": -0.75, "HSE06-D3(BJ)": -0.73, "rev-vdW-DF2": -0.61, "RPBE": -0.22, "ωB97M-V": -0.82}, {"member": "I", "note": "F* + HI → I* + HF. Its own record lists a doubt.", "r²SCAN+rVV10": 0.0, "HSE06-D3(BJ)": -0.1, "rev-vdW-DF2": 0.13, "RPBE": 0.36, "ωB97M-V": -0.05}, {"member": "acac", "note": "F* + Hacac → acac* + HF. acac is acetylacetonate. Its own record lists a doubt.", "r²SCAN+rVV10": -0.86, "HSE06-D3(BJ)": -0.92, "rev-vdW-DF2": -0.71, "RPBE": -0.13, "ωB97M-V": -0.97}], "agreement": {"margin": 0.03, "all methods but RPBE": {"on_each_member's_sign": {"agree": 2, "disagree": 2, "too_close_to_tell": 1}, "on_each_pair's_order": {"agree": 8, "disagree": 0, "too_close_to_tell": 2}}, "all methods": {"on_each_member's_sign": {"agree": 2, "disagree": 2, "too_close_to_tell": 1}, "on_each_pair's_order": {"agree": 7, "disagree": 2, "too_close_to_tell": 1}}, "HSE06-D3(BJ) against r²SCAN+rVV10": {"on_each_member's_sign": {"agree": 4, "disagree": 0, "too_close_to_tell": 1}, "on_each_pair's_order": {"agree": 9, "disagree": 0, "too_close_to_tell": 1}, "mean_difference": -0.036, "mean_absolute_difference_as_percent_of_the_mean_size": 13.0, "mean_absolute_difference_in_changes_between_members_as_percent_of_their_mean_size": 11.8}, "rev-vdW-DF2 against r²SCAN+rVV10": {"on_each_member's_sign": {"agree": 3, "disagree": 1, "too_close_to_tell": 1}, "on_each_pair's_order": {"agree": 9, "disagree": 0, "too_close_to_tell": 1}, "mean_difference": 0.126, "mean_absolute_difference_as_percent_of_the_mean_size": 37.3, "mean_absolute_difference_in_changes_between_members_as_percent_of_their_mean_size": 5.5}, "ωB97M-V against r²SCAN+rVV10": {"on_each_member's_sign": {"agree": 3, "disagree": 0, "too_close_to_tell": 2}, "on_each_pair's_order": {"agree": 10, "disagree": 0}, "mean_difference": -0.066, "mean_absolute_difference_as_percent_of_the_mean_size": 19.5, "mean_absolute_difference_in_changes_between_members_as_percent_of_their_mean_size": 5.5}, "RPBE against r²SCAN+rVV10": {"on_each_member's_sign": {"agree": 3, "disagree": 1, "too_close_to_tell": 1}, "on_each_pair's_order": {"agree": 8, "disagree": 2}, "mean_difference": 0.444, "mean_absolute_difference_as_percent_of_the_mean_size": 131.4, "mean_absolute_difference_in_changes_between_members_as_percent_of_their_mean_size": 43.5}}}, {"quantity": "the adsorption energy, in eV", "methods_and_checks": ["A model of a step in thermal atomic layer etching. Materials and reagents are varied systematically, so this pair needn't be a known or workable etch. A star marks what is bound to the surface. Each gas is the one written molecule, though some would condense or form dimers, as those of Al and Ga do strongly. Plane-wave PAW DFT on slabs in the DFT code, with no zero-point terms. A learned potential proposed the structures, r²SCAN+rVV10 converged them, and any other method is a single point on those. This sort missed our check against the temperatures at which chlorosilanes begin to exchange Cl for F on fluoride powders, which tests only an order. Over 14 cases, the path's highest point over the free reagent in r²SCAN+rVV10 put 16 of 22 like pairs (73%) in the measured order, where the mark was 75% and chance gives 50%. No other reagent or sort of surface was tested. Si(CH₃)₄, which doesn't react, lay above SiCl₄ on 5 of the 5 fluorides that have both values, where the mark was 5 of 6. No single step's measured barrier was found. RPBE has no dispersion term, so can put a state that dispersion binds, as it does a large adsorbed molecule, far too high. The methods' agreement is therefore also counted without it. A search with twice the effort and another seed led DFT to a highest saddle or a product over 0.1 eV lower in 8 of 28 repeated cases (by up to 1.19 eV), and to another sort of outcome in 3. On bare oxides alone, it found a lower one in 4 of 7. "], "members": [{"member": "HCOO", "note": "F* + HCOOH → HCOO* + HF.", "r²SCAN+rVV10": -1.84, "HSE06-D3(BJ)": -1.76, "rev-vdW-DF2": -1.62, "RPBE": -1.01, "ωB97M-V": -1.84}, {"member": "acac", "note": "F* + Hacac → acac* + HF. acac is acetylacetonate. Its own record lists a doubt.", "r²SCAN+rVV10": -1.89, "HSE06-D3(BJ)": -1.81, "rev-vdW-DF2": -1.62, "RPBE": -0.74, "ωB97M-V": -1.94}], "agreement": {"margin": 0.03, "all methods but RPBE": {"on_each_member's_sign": {"agree": 2, "disagree": 0}, "on_each_pair's_order": {"agree": 0, "disagree": 0, "too_close_to_tell": 1}}, "all methods": {"on_each_member's_sign": {"agree": 2, "disagree": 0}, "on_each_pair's_order": {"agree": 0, "disagree": 1}}, "HSE06-D3(BJ) against r²SCAN+rVV10": {"on_each_member's_sign": {"agree": 2, "disagree": 0}, "on_each_pair's_order": {"agree": 1, "disagree": 0}, "mean_difference": 0.08, "mean_absolute_difference_as_percent_of_the_mean_size": 4.3, "mean_absolute_difference_in_changes_between_members_as_percent_of_their_mean_size": 0.0}, "rev-vdW-DF2 against r²SCAN+rVV10": {"on_each_member's_sign": {"agree": 2, "disagree": 0}, "on_each_pair's_order": {"agree": 0, "disagree": 0, "too_close_to_tell": 1}, "mean_difference": 0.245, "mean_absolute_difference_as_percent_of_the_mean_size": 13.1, "mean_absolute_difference_in_changes_between_members_as_percent_of_their_mean_size": 100.0}, "ωB97M-V against r²SCAN+rVV10": {"on_each_member's_sign": {"agree": 2, "disagree": 0}, "on_each_pair's_order": {"agree": 1, "disagree": 0}, "mean_difference": -0.025, "mean_absolute_difference_as_percent_of_the_mean_size": 1.3, "mean_absolute_difference_in_changes_between_members_as_percent_of_their_mean_size": 100.0}, "RPBE against r²SCAN+rVV10": {"on_each_member's_sign": {"agree": 2, "disagree": 0}, "on_each_pair's_order": {"agree": 0, "disagree": 1}, "mean_difference": 0.99, "mean_absolute_difference_as_percent_of_the_mean_size": 53.1, "mean_absolute_difference_in_changes_between_members_as_percent_of_their_mean_size": 640.0}}}]}